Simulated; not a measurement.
{"series": "A free film of a compound in the phase monoclinic (P2₁/c) with (111) faces, 5 layers of cations thick, at +3% biaxial strain, bare", "what_changes": "the compound", "about": "These values are gathered from the members' own records, and the series may have further members that aren't given here. A pair of members is compared in the methods that have both. The methods disagree on it if two put it in opposite orders, each by more than any stated margin, and it's otherwise too close to tell if one is within that margin. Signs are counted likewise. A percentage is null where the mean size is within the margin. Agreement between methods doesn't show that they're right.", "quantities": [{"quantity": "the mean surface energy of its two faces, in J/m²", "methods_and_checks": ["Single points, in VASP unless another code is named, on r²SCAN+rVV10 structures that the learned potential PET-MAD searched, at 0 K with static nuclei. One-shot HSE06 is HSE06's energy and levels on r²SCAN+rVV10's orbitals, without self-consistency. r²SCAN+rVV10's bare surface energies, as means over Wulff shapes, against 17 measured on oxides, nearly all by calorimetry on powders: 28% off on average (our mark is 25%), and 7 are too large in size; the changes between them are 79% off (mark 50%), and 37 of 49 go the right way. This missed our marks. The measurements disagree too: monoclinic ZrO2 has 3.45 J/m² by its heat of solution (Radha et al., 2009), and 1.93 by that of adsorbing water (Drazin and Castro, 2015). r²SCAN+rVV10's shifts of the outer atoms, against 18 from diffraction on TiO2, Al2O3, MgO and ZnO: 64% off on average (our mark is 40%), and 12 are too large in size; 16 of 18 have the right sign. This missed our marks. A search with twice the effort, from another seed, found a lower form, by over 0.02 J/m², in 0 of 40 bare films that keep their phase. The largest gain was 0.00 J/m², or 0% of their mean surface energy. The records give the forms so found, but a film with no such start may have missed as much."], "members": [{"member": "HfO2", "r²SCAN+rVV10": 1.819, "r²SCAN": 1.59, "PBEsol": 1.497, "LDA": 1.73, "one-shot HSE06": 1.457}, {"member": "ZrO2", "r²SCAN+rVV10": 1.642, "r²SCAN": 1.431, "PBEsol": 1.363, "LDA": 1.591, "one-shot HSE06": 1.335}, {"member": "Hf0.5Zr0.5O2", "r²SCAN+rVV10": 1.727, "r²SCAN": 1.507, "PBEsol": 1.428, "LDA": 1.659, "one-shot HSE06": 1.394}], "agreement": {"margin": 0.02, "all methods": {"on_each_member's_sign": {"agree": 3, "disagree": 0}, "on_each_pair's_order": {"agree": 3, "disagree": 0}}, "r²SCAN against r²SCAN+rVV10": {"on_each_member's_sign": {"agree": 3, "disagree": 0}, "on_each_pair's_order": {"agree": 3, "disagree": 0}, "mean_difference": -0.22, "mean_absolute_difference_as_percent_of_the_mean_size": 12.7, "mean_absolute_difference_in_changes_between_members_as_percent_of_their_mean_size": 10.2}, "PBEsol against r²SCAN+rVV10": {"on_each_member's_sign": {"agree": 3, "disagree": 0}, "on_each_pair's_order": {"agree": 3, "disagree": 0}, "mean_difference": -0.3, "mean_absolute_difference_as_percent_of_the_mean_size": 17.3, "mean_absolute_difference_in_changes_between_members_as_percent_of_their_mean_size": 24.3}, "LDA against r²SCAN+rVV10": {"on_each_member's_sign": {"agree": 3, "disagree": 0}, "on_each_pair's_order": {"agree": 3, "disagree": 0}, "mean_difference": -0.0693, "mean_absolute_difference_as_percent_of_the_mean_size": 4.0, "mean_absolute_difference_in_changes_between_members_as_percent_of_their_mean_size": 21.5}, "one-shot HSE06 against r²SCAN+rVV10": {"on_each_member's_sign": {"agree": 3, "disagree": 0}, "on_each_pair's_order": {"agree": 3, "disagree": 0}, "mean_difference": -0.334, "mean_absolute_difference_as_percent_of_the_mean_size": 19.3, "mean_absolute_difference_in_changes_between_members_as_percent_of_their_mean_size": 31.1}}}, {"quantity": "the film's energy over the compound's usual crystal, in meV per cation", "methods_and_checks": ["Single points, in VASP unless another code is named, on r²SCAN+rVV10 structures that the learned potential PET-MAD searched, at 0 K with static nuclei. One-shot HSE06 is HSE06's energy and levels on r²SCAN+rVV10's orbitals, without self-consistency. r²SCAN+rVV10's bare surface energies, as means over Wulff shapes, against 17 measured on oxides, nearly all by calorimetry on powders: 28% off on average (our mark is 25%), and 7 are too large in size; the changes between them are 79% off (mark 50%), and 37 of 49 go the right way. This missed our marks. The measurements disagree too: monoclinic ZrO2 has 3.45 J/m² by its heat of solution (Radha et al., 2009), and 1.93 by that of adsorbing water (Drazin and Castro, 2015). r²SCAN+rVV10's shifts of the outer atoms, against 18 from diffraction on TiO2, Al2O3, MgO and ZnO: 64% off on average (our mark is 40%), and 12 are too large in size; 16 of 18 have the right sign. This missed our marks. A search with twice the effort, from another seed, found a lower form, by over 0.02 J/m², in 0 of 40 bare films that keep their phase. The largest gain was 0.00 J/m², or 0% of their mean surface energy. The records give the forms so found, but a film with no such start may have missed as much."], "members": [{"member": "HfO2", "r²SCAN+rVV10": 649.2, "r²SCAN": 562.5, "PBEsol": 537.5, "LDA": 646.5, "one-shot HSE06": 521.9}, {"member": "ZrO2", "r²SCAN+rVV10": 593.8, "r²SCAN": 513.1, "PBEsol": 504.5, "LDA": 609.2, "one-shot HSE06": 491.3}, {"member": "Hf0.5Zr0.5O2", "r²SCAN+rVV10": 620.2, "r²SCAN": 536.5, "PBEsol": 520.4, "LDA": 627.2, "one-shot HSE06": 505.7}], "agreement": {"margin": 3.0, "all methods": {"on_each_member's_sign": {"agree": 3, "disagree": 0}, "on_each_pair's_order": {"agree": 3, "disagree": 0}}, "r²SCAN against r²SCAN+rVV10": {"on_each_member's_sign": {"agree": 3, "disagree": 0}, "on_each_pair's_order": {"agree": 3, "disagree": 0}, "mean_difference": -83.7, "mean_absolute_difference_as_percent_of_the_mean_size": 13.5, "mean_absolute_difference_in_changes_between_members_as_percent_of_their_mean_size": 10.8}, "PBEsol against r²SCAN+rVV10": {"on_each_member's_sign": {"agree": 3, "disagree": 0}, "on_each_pair's_order": {"agree": 3, "disagree": 0}, "mean_difference": -100.0, "mean_absolute_difference_as_percent_of_the_mean_size": 16.1, "mean_absolute_difference_in_changes_between_members_as_percent_of_their_mean_size": 40.4}, "LDA against r²SCAN+rVV10": {"on_each_member's_sign": {"agree": 3, "disagree": 0}, "on_each_pair's_order": {"agree": 3, "disagree": 0}, "mean_difference": 6.57, "mean_absolute_difference_as_percent_of_the_mean_size": 1.3, "mean_absolute_difference_in_changes_between_members_as_percent_of_their_mean_size": 32.7}, "one-shot HSE06 against r²SCAN+rVV10": {"on_each_member's_sign": {"agree": 3, "disagree": 0}, "on_each_pair's_order": {"agree": 3, "disagree": 0}, "mean_difference": -115.0, "mean_absolute_difference_as_percent_of_the_mean_size": 18.5, "mean_absolute_difference_in_changes_between_members_as_percent_of_their_mean_size": 44.8}}}, {"quantity": "the film's gap, in eV", "methods_and_checks": ["Single points, in VASP unless another code is named, on r²SCAN+rVV10 structures that the learned potential PET-MAD searched, at 0 K with static nuclei. One-shot HSE06 is HSE06's energy and levels on r²SCAN+rVV10's orbitals, without self-consistency. The crystals' ionisation energies in HSE06, one-shot or self-consistent, against 9 from photoemission on oxides and GaN: 7% off on average (our mark is 10%), and 3 are too large in size; the changes between them are 71% off (mark 50%), and 24 of 27 go the right way. This missed our marks. A search with twice the effort, from another seed, found a lower form, by over 0.02 J/m², in 0 of 40 bare films that keep their phase. The largest gain was 0.00 J/m², or 0% of their mean surface energy. The records give the forms so found, but a film with no such start may have missed as much. One-shot gaps are wider than self-consistent ones by 10% in TiO2, 32% in CeO2, and within 5% of them in our other compounds that had both."], "members": [{"member": "HfO2", "r²SCAN+rVV10": 4.52, "one-shot HSE06": 5.75}, {"member": "ZrO2", "r²SCAN+rVV10": 4.19, "one-shot HSE06": 5.41}, {"member": "Hf0.5Zr0.5O2", "r²SCAN+rVV10": 4.23, "one-shot HSE06": 5.44}], "agreement": {"margin": 0.05, "one-shot HSE06 against r²SCAN+rVV10": {"on_each_member's_sign": {"agree": 3, "disagree": 0}, "on_each_pair's_order": {"agree": 2, "disagree": 0, "too_close_to_tell": 1}, "mean_difference": 1.22, "mean_absolute_difference_as_percent_of_the_mean_size": 28.3, "mean_absolute_difference_in_changes_between_members_as_percent_of_their_mean_size": 6.1}}}, {"quantity": "the crystal's ionisation energy through the film's faces, as their mean, in eV", "methods_and_checks": ["Single points, in VASP unless another code is named, on r²SCAN+rVV10 structures that the learned potential PET-MAD searched, at 0 K with static nuclei. One-shot HSE06 is HSE06's energy and levels on r²SCAN+rVV10's orbitals, without self-consistency. The crystals' ionisation energies in HSE06, one-shot or self-consistent, against 9 from photoemission on oxides and GaN: 7% off on average (our mark is 10%), and 3 are too large in size; the changes between them are 71% off (mark 50%), and 24 of 27 go the right way. This missed our marks. A search with twice the effort, from another seed, found a lower form, by over 0.02 J/m², in 0 of 40 bare films that keep their phase. The largest gain was 0.00 J/m², or 0% of their mean surface energy. The records give the forms so found, but a film with no such start may have missed as much. One-shot gaps are wider than self-consistent ones by 10% in TiO2, 32% in CeO2, and within 5% of them in our other compounds that had both."], "members": [{"member": "HfO2", "r²SCAN+rVV10": 7.15, "one-shot HSE06": 7.88}, {"member": "ZrO2", "r²SCAN+rVV10": 7.02, "one-shot HSE06": 7.74}, {"member": "Hf0.5Zr0.5O2", "r²SCAN+rVV10": 7.07, "one-shot HSE06": 7.8}], "agreement": {"margin": 0.05, "one-shot HSE06 against r²SCAN+rVV10": {"on_each_member's_sign": {"agree": 3, "disagree": 0}, "on_each_pair's_order": {"agree": 2, "disagree": 0, "too_close_to_tell": 1}, "mean_difference": 0.727, "mean_absolute_difference_as_percent_of_the_mean_size": 10.3, "mean_absolute_difference_in_changes_between_members_as_percent_of_their_mean_size": 7.7}}}, {"quantity": "the mean surface stress, in N/m", "methods_and_checks": ["Single points, in VASP unless another code is named, on r²SCAN+rVV10 structures that the learned potential PET-MAD searched, at 0 K with static nuclei. One-shot HSE06 is HSE06's energy and levels on r²SCAN+rVV10's orbitals, without self-consistency. It hasn't been checked against measurements. A search with twice the effort, from another seed, found a lower form, by over 0.02 J/m², in 0 of 40 bare films that keep their phase. The largest gain was 0.00 J/m², or 0% of their mean surface energy. The records give the forms so found, but a film with no such start may have missed as much."], "members": [{"member": "HfO2", "r²SCAN+rVV10": 2.75}, {"member": "ZrO2", "r²SCAN+rVV10": 2.36}, {"member": "Hf0.5Zr0.5O2", "r²SCAN+rVV10": 2.54}]}]}